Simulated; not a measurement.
{"material": "Zn0.67Mg0.33O with Sr on 4.17% of the cation sites, stress-free", "wanted": "its permittivity, stiffness and piezoelectric constants", "series": ["Zn0.67Mg0.33O with 2 X on cation sites, in a cell of 48 formula units, stress-free: the element X changes", "Zn0.67Mg0.33O with n Sr on cation sites, in a cell of 48 formula units, stress-free: the number n changes"], "method": "Plane-wave PAW DFT in our DFT code, at 0 K, in a neutral periodic cell of 48 formula units, Zn30Mg16Sr2O48, with a smooth cutoff centred at 570 eV (510 in HSE06). Structures were searched with the learned potential PET-MAD, and relaxed on the forces of r²SCAN+rVV10. The cations are in one fixed quasi-random arrangement. The cell's a and c are relaxed, and it keeps its hexagonal shape. Values in r²SCAN, PBEsol, LDA and HSE06 are each relaxed again in that functional, on its own lattice. Gaps are between the last filled and the first empty level on four k-points that include Γ, after a search for lower electronic states. Optical permittivities and Born charges are by perturbation theory, on k-points that our DFT code refines. The ions' harmonic response, the stiffness and the Berry phases are by finite differences on a shifted 2×2×2 k-mesh, and in HSE06 on those four points.", "definitions": "Permittivities are relative and at fixed strain, stiffnesses are at fixed field, and piezoelectric constants are the proper ones. All are those of one domain, with no part from moving walls, hopping defects or a change of phase. Axis 3 is c, from a cation to the anion that it bonds along c, and the tensors are averaged about it. d33f = e33/C33 and e31f = e31 − e33·C13/C33 are a clamped film's, kt² = e33²/(e33² + ε₀·ε33·C33), and the sound speed is the longitudinal one at open circuit. The effective polar frequency is that at which one vibration with all the Born charges' strength would give the ions' part of the permittivity. The shifts are means along axis 3, for a field or a strain along it, and linearity is tested only there. Coordinations are Hoppe's effective ones.", "known_errors": ["Mean errors of r²SCAN+rVV10 against measurements at room temperature, with marks that were set beforehand: undoped wurtzites' stiffness, 5% on 15 values (mark 10%); undoped wurtzites' piezoelectric constants, 17% on 6 values (mark 20%); undoped wurtzites' static permittivity, 8% on 5 values (mark 15%); d33 in wurtzite alloys other than AlScN, 57% on 4 values (mark 30%), which misses; their gain in d33, 37% on 6 changes with doping (mark 50%); wurtzites' optical permittivity, 12% on 11 values (mark 10%) and 37% on 5 changes with doping (mark 50%), which misses.", "For ZnO and its alloys alone, the sizes were off by these amounts: static permittivity +12 to +18% (2 values); constants e +9 to +43% (3 values); constants d +71 to +122% (2 values); stiffness −19 to +14% (5 values); optical permittivity +13 to +20% (7 values).", "Most alloys' measured values are films' or resonators', and laboratories differ by up to about half, so that error may not all be the method's. Strained films, GaN's piezoelectric constants and hosts other than AlN, GaN and ZnO weren't checked against measurements.", "Against denser k-meshes, in three alloys, the semilocal permittivities, stiffnesses and e33 moved by 0.2% at most, and the shears' e by under 2%.", "In 8 polar cells VASP, along our DFT code's patterns of shifts, differed on average by 12.6% in the ions' part of ε33, 1.2% in e33 and 0.3% in C33.", "In 12 nitride alloys, the standard deviation between two or three quasi-random arrangements was 0 to 8% in e33, 1 to 12% in d33f and 0 to 5% in ε33."], "phases": {"wurtzite": {"static_permittivity_33": {"r²SCAN+rVV10": 8.47, "r²SCAN": 8.56, "PBEsol": 9.24, "LDA": 8.73, "HSE06": 8.29}, "static_permittivity_11": {"r²SCAN+rVV10": 7.36, "r²SCAN": 7.45, "PBEsol": 8.05, "LDA": 7.64, "HSE06": 7.17}, "optical_permittivity_33": {"r²SCAN+rVV10": 3.71, "r²SCAN": 3.68, "PBEsol": 4.15, "LDA": 4.06, "HSE06": 3.38}, "optical_permittivity_11": {"r²SCAN+rVV10": 3.64, "r²SCAN": 3.62, "PBEsol": 4.06, "LDA": 3.98, "HSE06": 3.33}, "e33_C_per_m2": {"r²SCAN+rVV10": 1.51, "r²SCAN": 1.44, "PBEsol": 1.45, "LDA": 1.53, "HSE06": 1.36}, "e31_C_per_m2": {"r²SCAN+rVV10": -0.65, "r²SCAN": -0.62, "PBEsol": -0.62, "LDA": -0.66, "HSE06": -0.57}, "e15_C_per_m2": {"r²SCAN+rVV10": -0.48, "r²SCAN": -0.46, "PBEsol": -0.46, "LDA": -0.49, "HSE06": -0.42}, "d33_pm_per_V": {"r²SCAN+rVV10": 18.1, "r²SCAN": 16.4, "PBEsol": 17.5, "LDA": 17.7, "HSE06": 14.4}, "d31_pm_per_V": {"r²SCAN+rVV10": -8.1, "r²SCAN": -7.4, "PBEsol": -7.9, "LDA": -8.0, "HSE06": -6.4}, "d15_pm_per_V": {"r²SCAN+rVV10": -12.0, "r²SCAN": -11.1, "PBEsol": -11.9, "LDA": -12.3, "HSE06": -9.4}, "d33f_pm_per_V": {"r²SCAN+rVV10": 8.45, "r²SCAN": 8.03, "PBEsol": 8.41, "LDA": 8.19, "HSE06": 7.51}, "e31f_C_per_m2": {"r²SCAN+rVV10": -1.54, "r²SCAN": -1.44, "PBEsol": -1.46, "LDA": -1.57, "HSE06": -1.3}, "thickness_coupling_kt2_percent": {"r²SCAN+rVV10": 14.6, "r²SCAN": 13.3, "PBEsol": 13.0, "LDA": 13.9, "HSE06": 12.2}, "C33_GPa": {"r²SCAN+rVV10": 179, "r²SCAN": 180, "PBEsol": 172, "LDA": 187, "HSE06": 182}, "C11_GPa": {"r²SCAN+rVV10": 196, "r²SCAN": 195, "PBEsol": 187, "LDA": 203, "HSE06": 198}, "C12_GPa": {"r²SCAN+rVV10": 119, "r²SCAN": 115, "PBEsol": 111, "LDA": 124, "HSE06": 110}, "C13_GPa": {"r²SCAN+rVV10": 106, "r²SCAN": 102, "PBEsol": 99, "LDA": 111, "HSE06": 97}, "C44_GPa": {"r²SCAN+rVV10": 40, "r²SCAN": 41, "PBEsol": 39, "LDA": 40, "HSE06": 45}, "sound_speed_along_c_km_per_s": {"r²SCAN+rVV10": 6.64, "r²SCAN": 6.64, "PBEsol": 6.48, "LDA": 6.66, "HSE06": 6.65}, "gap_eV": {"r²SCAN+rVV10": 2.11, "r²SCAN": 2.15, "PBEsol": 1.57, "LDA": 1.68, "HSE06": 3.34}, "lattice_constants_A": {"r²SCAN+rVV10": [3.272, 5.175], "r²SCAN": [3.28, 5.195], "PBEsol": [3.277, 5.195], "LDA": [3.237, 5.132], "HSE06": [3.287, 5.205]}, "what_explains_them_in_r²SCAN+rVV10": {"c_over_a": 1.582, "mean_u": 0.3853, "least_and_most_buckling_of_a_column_A": [0.38, 0.64], "volume_per_cation_site_A3": 23.99, "density_g_per_cm3": 4.749, "by_element": {"Zn": {"coordination": 4.0, "bond_A": 1.975, "bader_charge_e": 1.27, "born_charge_11_33_e": [2.01, 2.05], "shift_against_O_pm_per_MV_per_cm": 0.31, "shift_against_O_pm_per_percent_of_strain": 1.3}, "Mg": {"coordination": 4.0, "bond_A": 1.966, "bader_charge_e": 1.73, "born_charge_11_33_e": [1.89, 1.97], "shift_against_O_pm_per_MV_per_cm": 0.28, "shift_against_O_pm_per_percent_of_strain": 1.48}, "Sr": {"coordination": 4.1, "bond_A": 2.318, "bader_charge_e": 1.53, "born_charge_11_33_e": [2.34, 2.39], "shift_against_O_pm_per_MV_per_cm": 0.44, "shift_against_O_pm_per_percent_of_strain": 3.26}, "O": {"coordination": 3.9, "bond_A": 1.975, "bader_charge_e": -1.44, "born_charge_11_33_e": [-1.98, -2.04]}}, "largest_shear_stress_that_the_held_shape_leaves_GPa": 0.3, "effective_polar_frequency_11_33_per_cm": [432, 393], "ions'_part_of_the_permittivity_33": {"linear": 4.76, "between fields of ±1 MV/cm": 4.76}, "with_the_ions_clamped": {"e33_C_per_m2": -0.47, "C33_GPa": 280}, "ions'_part_of_e33_C_per_m2": {"linear": 1.98, "between strains of ±0.5%": 1.98}}}}, "changes": {"from": "ZnO with Mg on 33.3% of the cation sites, stress-free", "the wurtzite phase's static permittivity along c": {"r²SCAN+rVV10": 0.25, "r²SCAN": 0.24, "PBEsol": 0.22, "LDA": 0.24, "HSE06": 0.23, "methods_agree_on_the_sign": "yes"}, "the wurtzite phase's e33, in C/m²": {"r²SCAN+rVV10": 0.06, "r²SCAN": 0.05, "PBEsol": 0.07, "LDA": 0.08, "HSE06": 0.05, "methods_agree_on_the_sign": "yes"}, "the wurtzite phase's d33 with its plane clamped, in pm/V": {"r²SCAN+rVV10": 1.1, "r²SCAN": 0.99, "PBEsol": 1.15, "LDA": 1.17, "HSE06": 0.86, "methods_agree_on_the_sign": "yes"}, "the wurtzite phase's thickness coupling kt², in %": {"r²SCAN+rVV10": 1.8, "r²SCAN": 1.6, "PBEsol": 1.8, "LDA": 2.0, "HSE06": 1.3, "methods_agree_on_the_sign": "yes"}, "the wurtzite phase's C33, in GPa": {"r²SCAN+rVV10": -18, "r²SCAN": -17, "PBEsol": -18, "LDA": -19, "HSE06": -16, "methods_agree_on_the_sign": "yes"}}, "r²SCAN+rVV10_structure_of_the_wurtzite_phase": {"cell_A": [[9.816, 0.0, 0.0], [0.0, 11.334, 0.0], [0.0, 0.0, 10.35]], "fractional_positions": {"Zn": "0.9998 0.9991 0.9995; 0.1704 0.2462 0.9987; 0.0036 0.1623 0.2463; 0.0017 0.9973 0.4957; 0.1655 0.2508 0.5012; 0.0040 0.1566 0.7496; 0.1746 0.4145 0.7546; 0.1740 0.9220 0.2493; 0.0069 0.5003 0.5048; 0.0057 0.6714 0.7564; 0.1721 0.9206 0.7521; 0.3381 0.1697 0.2544; 0.4999 0.4185 0.2498; 0.5020 0.2520 0.5027; 0.3363 0.5008 0.0040; 0.4982 0.7509 0.0007; 0.5003 0.9169 0.2477; 0.4992 0.7506 0.4983; 0.4943 0.9152 0.7515; 0.8321 0.2449 0.0076; 0.6601 0.1664 0.2500; 0.6651 0.9972 0.4990; 0.8344 0.2392 0.4909; 0.6626 0.1566 0.7489; 0.6637 0.5011 0.0090; 0.8246 0.9227 0.2480; 0.6627 0.5047 0.4919; 0.8297 0.7515 0.5143; 0.6568 0.6711 0.7500; 0.8346 0.9210 0.7474", "Mg": "0.1699 0.4079 0.2490; 0.0026 0.4948 0.0047; 0.1731 0.7544 0.9914; 0.1700 0.7536 0.5140; 0.3339 0.0033 0.0015; 0.5008 0.2522 0.9976; 0.3343 0.0010 0.4973; 0.3345 0.1676 0.7478; 0.4922 0.4196 0.7501; 0.3376 0.6700 0.2510; 0.3323 0.4998 0.4990; 0.3358 0.6629 0.7506; 0.6667 0.0003 0.9970; 0.8327 0.4089 0.2525; 0.8273 0.7541 0.9861; 0.6602 0.6727 0.2472", "Sr": "0.9959 0.6763 0.2490; 0.8272 0.4083 0.7403", "O": "0.9997 0.9954 0.1922; 0.1704 0.2438 0.1904; 0.0053 0.1633 0.4376; 0.1682 0.4154 0.4397; 0.0046 0.9927 0.6872; 0.1657 0.2486 0.6937; 0.0000 0.1670 0.9420; 0.1703 0.4145 0.9463; 0.0019 0.4783 0.1924; 0.1934 0.7644 0.1785; 0.0008 0.6708 0.4745; 0.1698 0.9147 0.4417; 0.0240 0.5102 0.6950; 0.1736 0.7535 0.7041; 0.0007 0.6663 0.9555; 0.1689 0.9220 0.9420; 0.3380 0.0067 0.1920; 0.4997 0.2544 0.1883; 0.3347 0.1685 0.4463; 0.4976 0.4162 0.4407; 0.3346 0.0039 0.6881; 0.5023 0.2526 0.6959; 0.3374 0.1670 0.9381; 0.5012 0.4178 0.9411; 0.3314 0.5021 0.1965; 0.4976 0.7518 0.1915; 0.3295 0.6668 0.4432; 0.4985 0.9165 0.4396; 0.3319 0.4999 0.6887; 0.4933 0.7531 0.6889; 0.3357 0.6644 0.9397; 0.4985 0.9179 0.9431; 0.6610 0.0048 0.1871; 0.8320 0.2425 0.1993; 0.6618 0.1637 0.4405; 0.8347 0.4145 0.4514; 0.6619 0.9919 0.6903; 0.8337 0.2123 0.6777; 0.6656 0.1667 0.9409; 0.8310 0.4143 0.9674; 0.6692 0.5032 0.2021; 0.8028 0.7671 0.1728; 0.6691 0.6720 0.4379; 0.8330 0.9149 0.4413; 0.6372 0.5146 0.6791; 0.8317 0.7492 0.7066; 0.6622 0.6643 0.9410; 0.8332 0.9218 0.9375"}}, "run_times": ["one phase's search with PET-MAD, and its r²SCAN+rVV10 relaxations in our DFT code, 2 runs (96 atoms): 212 to 220 s each on 8 vCPUs (Intel Xeon).", "r²SCAN+rVV10 relaxations and responses to fields and strains, for 1 phase, in our DFT code (96 atoms): 4,416 s on 16 vCPUs (Intel Xeon).", "the phases relaxed again in r²SCAN, in our DFT code, with steps from PET-MAD (96 atoms): 70 s on 8 vCPUs (Intel Xeon).", "r²SCAN relaxations and responses to fields and strains, for 1 phase, in our DFT code (96 atoms): 2,225 s on 16 vCPUs (AMD EPYC).", "the phases relaxed again in PBEsol, in our DFT code, with steps from PET-MAD (96 atoms): 41 s on 8 vCPUs (Intel Xeon).", "PBEsol relaxations and responses to fields and strains, for 1 phase, in our DFT code (96 atoms): 9,438 s on 16 vCPUs (Intel Xeon).", "the phases relaxed again in LDA, in our DFT code, with steps from PET-MAD (96 atoms): 103 s on 8 vCPUs (Intel Xeon).", "LDA relaxations and responses to fields and strains, for 1 phase, in our DFT code (96 atoms): 1,596 s on 16 vCPUs (Intel Xeon).", "HSE06 relaxations and responses to fields and strains, for 1 phase, in our DFT code (96 atoms): 9,859 s on 16 vCPUs (AMD EPYC)."]}